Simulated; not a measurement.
{"formula": "C4H2N5NaO", "space_group": "P2_1/c", "property": "one free layer's structure and bands, and the energy to peel it off the crystal", "method": {"name": "r²SCAN+rVV10, with HSE06 for the gap that is marked so", "program": "dft", "known_error": "In our tests its exfoliation energies lay within the wide scatter of measurements for three crystals and 35% under the one measurement for a fourth, the gaps of 11 monolayers were on average a fifth narrower than tunnelling spectra give on a substrate (which itself narrows them), and the ionisation energies of three dichalcogenides were within 0.15 eV of the usual values on a substrate, so that with the narrow gaps their affinities came out 0.4 to 0.6 eV too large, while wide-gap BN's ionisation energy was 1.5 eV too small. Those tests were all without HSE06."}, "notes": ["The layers touch through hydrogen atoms and may be held by hydrogen bonds, which hold none of the crystals in our tests.", "Here k is in the reciprocal vectors of the layer's cell.", "The layer's values leave out spin–orbit coupling.", "The shortest contact between the crystal's layers is N–H.", "The layer was relaxed with about 14 Å of vacuum between its images, keeping its symmetry, and wasn't tested for distortions or unstable vibrations. Its cell is converged to about 0.3% by its stress, with any steps made between relaxations in fixed cells.", "The space group and the ground state are the bulk crystal's, as are the sizes of the errors in the later notes, though their warnings about the method hold for the layer too.", "The remaining notes are on the crystal's structure and ground state.", "The gap in r²SCAN+rVV10 is typically 20 to 30% too narrow, by our tests."], "caution": "Some of these results are doubtful; see the notes after them.", "values": {"exfoliation_energy_meV_per_Å2": 25.6, "exfoliation_energy_meV_per_atom": 33, "layer_band_gap_eV": 4.19, "layer_gap_is_direct": null, "layer_least_direct_gap_eV": 4.2, "layer_least_direct_gap_at": "k = (0, 0.5)", "layer_band_gap_hse06_eV": 5.04, "layer_ionisation_energy_eV": 7.03, "layer_electron_affinity_eV": 2.85, "layer_magnetic_order": "none", "layer_thickness_between_outermost_nuclei_Å": 9.45, "layer_strain_when_freed_percent": {"least": -1.9, "greatest": 1.0}, "layer_spacing_in_the_crystal_Å": 10.16, "shortest_contact_between_layers_Å": 1.82}, "structure": {"free_layer": {"layer_group_in_its_standard_setting": "p-1", "cell": {"a": 3.574, "b": 9.467, "gamma": 96.56}, "columns": ["element", "x", "y", "height_Å"], "atoms": [["Na", 0.8446, 0.8014, -2.337], ["Na", 0.1554, 0.1986, 2.337], ["C", 0.976, 0.2904, -2.774], ["C", 0.9152, 0.4341, -2.691], ["C", 0.8916, 0.1819, -1.829], ["C", 0.7405, 0.1889, -0.54], ["C", 0.2595, 0.8111, 0.54], ["C", 0.1084, 0.8181, 1.829], ["C", 0.0848, 0.5659, 2.691], ["C", 0.024, 0.7096, 2.774], ["O", 0.3671, 0.8368, -3.894], ["O", 0.6329, 0.1632, 3.894], ["N", 0.1242, 0.2322, -3.854], ["N", 0.1289, 0.0962, -3.576], ["N", 0.8602, 0.5516, -2.594], ["N", 0.9909, 0.0614, -2.371], ["N", 0.3802, 0.8029, -0.528], ["N", 0.6198, 0.1971, 0.528], ["N", 0.0091, 0.9386, 2.371], ["N", 0.1398, 0.4484, 2.594], ["N", 0.8711, 0.9038, 3.576], ["N", 0.8758, 0.7678, 3.854], ["H", 0.3255, 0.7869, -4.726], ["H", 0.3181, 0.9361, -4.064], ["H", 0.6819, 0.0639, 4.064], ["H", 0.6745, 0.2131, 4.726]], "relaxed_in": "r²SCAN+rVV10"}, "bulk_crystal": {"cell": {"a": 3.569, "b": 20.327, "c": 9.602, "beta": 97.94}, "sites": [["Na", "4e", 0.1497, 0.1215, 0.1951], ["C", "4e", 0.0269, 0.1306, 0.7035], ["C", "4e", 0.0873, 0.1263, 0.5622], ["C", "4e", 0.111, 0.0853, 0.8133], ["C", "4e", 0.2661, 0.0219, 0.8105], ["O", "4e", 0.3789, 0.6935, 0.3482], ["N", "4e", 0.0094, 0.113, 0.9303], ["N", "4e", 0.1231, 0.684, 0.7416], ["N", "4e", 0.1298, 0.6718, 0.6069], ["N", "4e", 0.1416, 0.1224, 0.4466], ["N", "4e", 0.3911, 0.5304, 0.3057], ["H", "4e", 0.3025, 0.7365, 0.3074], ["H", "4e", 0.3457, 0.6978, 0.4472]], "relaxed_in": "r²SCAN+rVV10", "starting_structure": "a measured one from the Crystallography Open Database"}}, "ground_state": {"method": "r²SCAN+rVV10", "program": "dft", "energy_above_hull_meV_per_atom": 321, "magnetic_order": "none"}, "notes_on_the_results": {"notes": ["The layer's gap comes out indirect, with its valence top at Γ and its conduction bottom at k = (0, 0.5), but by under 0.1 eV, too little for the method to settle.", "In HSE06, by the DFT code, at the same positions and without spin–orbit coupling, the layer's gap is 5.04 eV, direct or nearly so. The crystal's gap in HSE06 is 5.05 eV."]}, "run_times": {"this_property": ["r²SCAN+rVV10 single point, 12 runs: from 9 s (26 atoms, 21 k-points, cell with vacuum) to 28 s (52 atoms, 42 k-points) on 16 vCPUs (AMD EPYC), summing to 4.6 min.", "r²SCAN+rVV10 relaxation in a fixed cell, 8 runs: from 11 s (26 atoms, 21 k-points, cell with vacuum, 4 steps) to 67 s (52 atoms, 42 k-points, 9 steps) on 16 vCPUs (AMD EPYC), summing to 3.9 min.", "r²SCAN+rVV10 single point with band energies, 2 runs (26 atoms, 21 k-points, cell with vacuum): 19 s (bands at 45 k-points) and 20 s (bands at 60 k-points) on 16 vCPUs (AMD EPYC).", "HSE06 single point with band energies, 2 runs (10 k-points, bands at 3 k-points): 18 s (26 atoms, cell with vacuum) and 26 s (52 atoms) on 32 vCPUs (AMD EPYC).", "Together these used 2.8 vCPU-hours."]}}